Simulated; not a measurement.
{"formula": "Y4Pt", "space_group": "I-42d", "property": "relaxed structure and formation energy", "method": {"name": "r²SCAN", "program": "dft", "known_error": "On alloys and other crystals with few anions or none in our tests, it missed measured formation enthalpies by 0.05 eV per atom and volumes by 1.5% on average. Its competing phases and elements may have used any of our builds. Put on one zero, their energies agreed within 0.13 meV per atom in nine of ten, but about one magnetic run in fifty ended in another state."}, "notes": ["A learned potential took the relaxation's first steps, and DFT finished it. No distortion of lower symmetry was looked for, except any that an order of spins or orbitals brings, so the crystal may be unstable against one.", "The values with spin–orbit coupling rest on a further run, with no atom moved and the spins started along c. All the others leave it out.", "The hull is built from a list of measured and predicted phases of these elements, in the same method. Most of those were relaxed by a learned potential and then loosely by DFT, which in a few left the potential's cell as it was.", "In our tests the cohesive energies of 22 transition metals missed by 0.4 eV per atom on average, and a compound carries its elements' errors in proportion.", "The states at the Fermi level are averaged over about 0.1 eV.", "The formation energy is relative to hcp Y (ferromagnetic in r²SCAN, unlike the real metal; the moments lower that metal by about 40 meV per Y atom) and fcc Pt.", "Our list of phases has no other structure of this formula, so none was compared."], "caution": "Some of these results are doubtful; see the notes after them.", "values": {"formation_energy_eV_per_atom": -0.523, "energy_above_hull_meV_per_atom": 82, "cohesive_energy_eV_per_atom": 4.96, "band_gap_eV": 0.0, "states_at_fermi_level_per_eV_per_atom": 1.04, "unenhanced_sommerfeld_coefficient_mJ_per_K2_per_mol_of_atoms": 2.45, "density_g_per_cm3": 5.97, "volume_Å3_per_atom": 30.65, "magnetic_order": "ferromagnetic", "kind_of_order_is_decided_in_this_method": false, "net_moment_μB_per_formula_unit": 1.23, "formation_energy_with_spin_orbit_eV_per_atom": -0.522, "band_gap_with_spin_orbit_eV": 0.0, "states_at_fermi_level_with_spin_orbit_per_eV_per_atom": 0.98, "dimensions_of_bonding": 3, "is_polar": false, "nearest_neighbours_Å": {"Y–Pt": 2.73}, "neighbours": {"Y": "2 Pt at 2.73 and 3.22 Å and 4 Y (1 at 3.43, 1 at 3.54 and 2 at 3.60 Å)", "Pt": "8 Y (4 at 2.73 and 4 at 3.22 Å) [distorted triangular dodecahedron]"}, "lowest_mixture_of_other_formulas": [{"formula": "Y3Pt", "space_group": "Pnma", "share_of_atoms": 0.8, "formation_energy_eV_per_atom": -0.756, "structure_is_from": "the Materials Project"}, {"formula": "Y", "share_of_atoms": 0.2}], "energy_above_that_mixture_meV_per_atom": 82}, "structure": {"cell": {"a": 8.689, "c": 8.12}, "sites": [["Y", "16e", 0.0139, 0.1968, 0.3357], ["Pt", "4a", 0, 0, 0]], "relaxed_in": "r²SCAN", "before_relaxation": {"source": "a calculated one from the Alexandria database", "space_group": "I-42d", "cell": {"a": 8.796, "c": 7.803}, "sites": [["Y", "16e", 0.036, 0.1985, 0.3412], ["Pt", "4a", 0, 0, 0]]}}, "notes_on_the_results": {"notes": ["The magnetic order is undecided, since a rougher run with opposed spins, which are slight within the atomic spheres, ended near or below parallel spins and wasn't followed up. DFT often gives a metal weak moments that the real one lacks, so this one's may not be real."]}, "run_times": {"relaxation_and_ground_state": ["The learned potential PET-MAD, first guess at the structure, which DFT may not use (10 atoms): 22 s on 4 vCPUs (AMD EPYC).", "r²SCAN single point, 4 runs (10 atoms): from 17 s (3×3×3 k-mesh, spin-polarised) to 35 s (192 k-points, spin-polarised, light settings) on 4 vCPUs (Intel Xeon), summing to 1.7 min.", "r²SCAN single point, 5 runs (10 atoms, 192 k-points, spin-polarised, light settings): 24 to 76 s each on 16 vCPUs (Intel Xeon), summing to 3.3 min.", "r²SCAN relaxation, 5 runs (10 atoms): from 13 s (7×7×7 k-mesh, 2 steps) to 65 s (5×5×5 k-mesh, spin-polarised, 7 steps) on 16 vCPUs (Intel Xeon), summing to 2.4 min.", "r²SCAN single point with band energies (10 atoms, 7×7×7 k-mesh, bands at 95 k-points, spin-polarised): 59 s on 16 vCPUs (Intel Xeon).", "r²SCAN single point with density of states (10 atoms, 4×4×4 k-mesh, 8×8×8 k-mesh for the density of states, spin-polarised): 22 s on 16 vCPUs (Intel Xeon).", "r²SCAN+SOC single point with density of states (10 atoms, 4×4×4 k-mesh, 8×8×8 k-mesh for the density of states): 52 s on 16 vCPUs (Intel Xeon).", "Together these used 2.3 vCPU-hours."]}}